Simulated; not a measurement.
{"formula": "Cu5PuBr12", "space_group": "C2/m", "property": "magnetic ground state among collinear orders", "method": {"name": "r²SCAN+U+rVV10 (U = 3 eV on Cu)", "program": "dft", "known_error": "It can choose the wrong order, or give one to a crystal that really has none, and on three antiferromagnets of divalent Cu in our tests, r²SCAN with a U made the strongest coupling 1.3 to 1.9 times the measured one."}, "notes": ["The moments are spins alone, and a site's is that within a sphere whose radius is about 0.4 of its atom's shortest bond.", "A label such as Cu1 counts that element's sites, in the structure's order.", "The values with spin–orbit coupling rest on a further run, with no atom moved and the spins started along c. All the others leave it out. A small change in an actinide's spin doesn't show that the coupling matters little.", "The polarisation is averaged over about 0.1 eV.", "A partly filled 5f shell has several states in r²SCAN, and a calculation can end in one that is up to 0.1 eV per atom above the lowest, with another gap and another ranking of the magnetic orders.", "The moments on plutonium are the spins alone, without the orbital moment, which opposes the spin and is usually as large or larger. The real moments on plutonium, and their order, may be quite different, or they may vanish. With five 5f electrons plutonium's real moment is about 1 μB at most, and with six it is zero, so a larger spin here doesn't mean a larger real moment.", "The ground state's two gaps alone don't show whether spin–orbit coupling has inverted the bands."], "caution": "Some of these results are doubtful; see the notes after them.", "structure": {"cell": {"a": 6.922, "b": 10.799, "c": 12.789, "beta": 104.61}, "sites": [["Cu", "2a", 0, 0, 0], ["Cu", "4g", 0, 0.3334, 0], ["Cu", "4h", 0, 0.1782, 0.5], ["Pu", "2d", 0, 0.5, 0.5], ["Br", "4i", 0.0968, 0, 0.382], ["Br", "4i", 0.3281, 0, 0.8825], ["Br", "8j", -0.1045, 0.3248, 0.6324], ["Br", "8j", 0.1724, 0.1664, 0.1167]], "relaxed_in": "r²SCAN+U+rVV10 (U = 3 eV on Cu)", "starting_structure": "a calculated one from the Alexandria database"}, "values": {"magnetic_order": "ferromagnetic", "kind_of_order_is_decided_in_this_method": false, "net_moment_μB_per_formula_unit": 6.99, "magnetisation_T": 0.18, "site_moments_μB": {"Cu1": 0.47, "Cu2": 0.48, "Cu3": -0.07, "Pu": 4.22, "Br1": -0.04, "Br2": 0.18, "Br3": -0.04, "Br4": 0.18}, "spin_polarisation_at_fermi_level_percent": 73, "whole_band_gap_of_the_insulating_spin_eV": 0.29, "with_spin_orbit": {"sizes_of_spin_moments_μB": {"Cu": {"from": 0.04, "to": 0.47}, "Pu": 3.95, "Br": {"from": 0.03, "to": 0.18}}, "net_spin_moment_μB_per_formula_unit": 6.85}, "without_it_on_the_same_k_points": {"sizes_of_spin_moments_μB": {"Cu": {"from": 0.1, "to": 0.48}, "Pu": 4.33, "Br": {"from": 0.04, "to": 0.18}}, "net_spin_moment_μB_per_formula_unit": 7.0}, "list_of_orders": [{"order": "parallel spins with another filling of the orbitals", "energy_meV_per_magnetic_atom": -30}, {"order": "spins opposed in all of the Cu2–Cu2 pairs at 3.60 Å, half of the Cu1–Cu2 pairs at 3.60 Å, half at 3.90 Å and all of the Cu1–Pu pairs at 6.46 Å", "energy_meV_per_magnetic_atom": -30}, {"order": "spins opposed in none of the Cu2–Cu2 pairs at 3.60 Å, none of the Cu1–Cu2 pairs at 3.60 Å, none at 3.90 Å and all of the Cu1–Pu pairs at 6.46 Å", "energy_meV_per_magnetic_atom": -30}, {"order": "parallel spins", "energy_meV_per_magnetic_atom": 0}]}, "ground_state": {"method": "r²SCAN+U+rVV10", "program": "dft", "energy_above_hull_meV_per_atom": 30}, "notes_on_the_results": {"notes": ["By their coarse meshes of k-points, the list's energies can be several meV off.", "The crystal's relaxation moved far from the starting structure.", "The magnetic order is undecided, since the lowest states are too close to rank with confidence. One of them has a net moment of 1.0 μB per formula unit, and the values are for another.", "This is the lowest state found from 19 collinear starts. The list's distances and energies, per magnetic atom, are from rougher runs with fewer k-points, on the structure relaxed from parallel spins. With the two compared states relaxed and with the full k-points, the best other state lies 13.7 meV per magnetic atom higher. The list leaves out further states, from −29 up. The atoms that count as magnetic here are 3/5 of the Cu and all of the Pu.", "The electrons with a U may settle in several states, and this is the lowest that a search found in this cell.", "It is a half-metal, with its gap in the minority spin. The polarisation's average reaches an edge of that gap, so the polarisation isn't a half-metal's 100% in the other spin, and the crystal may only be near one. r²SCAN puts the filled 5f levels of plutonium too high and the empty ones too low, which can close a gap, and then makes its magnetic order and spin polarisation unreliable.", "The crystal comes out as a metal with its U, which suits insulators: a U favours moments, and an order of charges or orbitals that would open a gap can be missed."]}}